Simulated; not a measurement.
{"formula": "Cs2MnGaS4", "space_group": "Fddd", "property": "orbital make-up of the electronic states", "method": {"name": "r²SCAN+rVV10, with Löwdin's projections of the states", "program": "our DFT code", "known_error": "In our tests on 61 crystals, our DFT code and VASP agreed within 0.05 eV on a centre and 1 point on a share nine times in ten, but another choice of orbitals often changes a share by 10 to 60% of itself, and typically moves a centre by 0.1 eV, or by 0.3 for an early metal's d and 0.7 for a metal's p."}, "notes": ["Our DFT code projects the states on free atoms' orbitals, made orthogonal by Löwdin's method, and our own script averages over energy, so counts and shares are approximate.", "A shell's centre is the mean energy of the middle 80% of its filled states, over all its element's atoms, and its marks are the means around their 10% and 90% points. Its count includes its share of the bonds, so a formally empty shell has one too.", "Energies are from the valence-band top, and states are counted down to −12 eV, or −17 for Cs 5p, Ga 4s, Ga 4p and S 3p. A shell may have gaps between its marks, so its centre is a mean and needn't be a level. Weight in a distant band can pull a mark far out, and the centre too.", "The shares of the highest filled and the lowest empty state are means over any states that are degenerate with them. Those within 0.3 eV can differ, since a flatter band nearby can outweigh that state.", "The rest of the states lies in shells that aren't named, such as most elements' outer s, or in no orbital, as between the atoms. Most metals' empty p shells aren't projected on, so their neighbours' counts and shares take in part of that weight.", "The empty d shell of Cs isn't projected on, so the other atoms' shares take in part of that weight.", "These states are calculated without spin–orbit coupling, which would split Cs 5p.", "The remaining notes are on the crystal's structure and ground state.", "Without a U, the gap in r²SCAN+rVV10 of a compound with moments on an open d shell can be several times too narrow.", "r²SCAN+rVV10 can choose the wrong magnetic order, or give one to a crystal that really has none."], "structure": {"origin_choice": 2, "cell": {"a": 5.907, "b": 13.925, "c": 23.661}, "sites": [["Cs", "16g", 0.125, 0.125, 0.3009], ["Mn", "8a", 0.125, 0.125, 0.125], ["Ga", "8b", 0.125, 0.125, 0.625], ["S", "32h", 0.1266, 0.2785, 0.4218]], "relaxed_in": "r²SCAN+rVV10", "starting_structure": "a calculated one from the Alexandria database"}, "values": {"filled_shells": {"Cs 5p": {"electrons_per_atom": 6.0, "centre_eV": -8.18, "lower_mark_eV": -8.4, "upper_mark_eV": -8.0}, "Mn 3d": {"electrons_per_atom": 5.3, "centre_eV": -2.79, "lower_mark_eV": -4.1, "upper_mark_eV": -0.6}, "Ga 4s": {"electrons_per_atom": 0.9, "centre_eV": -8.1, "lower_mark_eV": -13.4, "upper_mark_eV": -5.2}, "Ga 4p": {"electrons_per_atom": 1.8, "centre_eV": null, "lower_mark_eV": null, "upper_mark_eV": -2.6}, "S 3p": {"electrons_per_atom": 4.9, "centre_eV": -2.35, "lower_mark_eV": -4.5, "upper_mark_eV": -0.8}}, "shares_within_0.3_eV_of_the_valence_band_top_percent": {"S 3p": 66, "Mn 3d": 29, "the rest": 4}, "shares_within_0.3_eV_of_the_conduction_band_bottom_percent": {"S 3p": 59, "Mn 3d": 35, "the rest": 6}, "shares_of_the_highest_filled_state_percent": {"S 3p": 69, "Mn 3d": 28, "the rest": 3}, "shares_of_the_lowest_empty_state_percent": {"S 3p": 55, "Mn 3d": 37, "the rest": 7}}, "ground_state": {"method": "r²SCAN+rVV10", "program": "our DFT code", "energy_above_hull_meV_per_atom": 68, "magnetic_order": "antiferromagnetic"}, "notes_on_the_results": {"notes": ["Part of Ga 4p lies far down, among the s bands, which pull its lower mark down to −12.4 eV, and can pull its centre too, which comes out at −6.66 eV, so neither is given as a value.", "The highest energy at which Cs 5p holds most of the states is −7.97 eV, and the next band begins 1.85 eV above that."]}, "run_times": {"this_property": ["Our DFT code, r²SCAN+rVV10 single point with density of states (32 atoms, 36 k-points, 240-point k-mesh for the density of states, spin-polarised): 5.2 min on 16 vCPUs (Intel Xeon)."]}}